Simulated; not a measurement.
{"formula": "Li2SO4", "space_group": "Cmcm", "property": "elastic stiffness", "method": {"name": "r²SCAN, from the stresses under strains of about 1% with the atoms relaxed, at 0 K", "program": "dft", "known_error": "In our tests of r²SCAN on semiconductors and insulators without moments, the bulk modulus was typically 6% from the measured one (167 crystals), and the shear modulus 4%, mostly too high (57)."}, "notes": ["The constants are the independent ones, in Voigt's notation, with x along a and y in the plane of a and b.", "The first three moduli are a polycrystal's, as Hill's means of Reuss's and Voigt's bounds, and they give the sound speeds and the Debye temperature. The hydrostatic bulk modulus is a single crystal's, in the limit of zero pressure. The minimum conductivity is Cahill's estimate of what vibrations alone would carry in the same solid fully disordered, at high temperature, and isn't the crystal's.", "An elastically stable crystal can still have unstable vibrations.", "The remaining notes are on the crystal's structure and ground state.", "A real form can lie above another if it is made at high pressure or temperature. DFT can also misrank two forms, as r²SCAN puts rutile above anatase, and hcp Co above bcc.", "The gap in r²SCAN is typically 20 to 30% too narrow, by our tests."], "structure": {"cell": {"a": 5.483, "b": 8.121, "c": 6.1}, "sites": [["Li", "4a", 0, 0, 0], ["Li", "4c", 0, 0.3271, 0.25], ["S", "4c", 0, 0.6467, 0.25], ["O", "8f", 0, 0.2484, 0.5535], ["O", "8g", 0.2181, 0.5369, 0.25]], "relaxed_in": "r²SCAN", "starting_structure": "a calculated one from the Materials Project"}, "values": {"bulk_modulus_GPa": 62.5, "shear_modulus_GPa": 34.4, "young_modulus_GPa": 87.1, "poisson_ratio": 0.27, "elastically_stable": true, "elastic_constants_GPa": {"C11": 109, "C12": 30.0, "C13": 25.2, "C22": 115, "C23": 45.0, "C33": 145, "C44": 46.0, "C55": 19.7, "C66": 27.3}, "density_g_per_cm3": 2.69, "hydrostatic_bulk_modulus_GPa": 61.8, "bulk_modulus_bounds_GPa": [61.8, 63.2], "shear_modulus_bounds_GPa": [32.2, 36.5], "universal_anisotropy_index": 0.68, "bulk_over_shear_modulus": 1.82, "young_moduli_along_x_y_z_GPa": [99.5, 96.4, 125], "linear_compressibilities_along_x_y_z_per_TPa": [6.79, 5.33, 4.07], "longitudinal_sound_speed_km_per_s": 6.35, "transverse_sound_speed_km_per_s": 3.57, "mean_sound_speed_km_per_s": 3.98, "debye_temperature_K": 555, "minimum_lattice_thermal_conductivity_W_per_m_K": 1.7}, "measured": ["Measured on Li2SO4 (fcc, Fm-3m): bulk modulus 19.7 GPa (single crystal, 920 K, calculated from measured elastic constants, Brillouin scattering).", "Measured on Li2SO4 (fcc, Fm-3m): bulk modulus 19.7 GPa (single crystal, 920 K, from elastic constants, Brillouin scattering).", "Measured on Li2SO4 (P21/c): density 2.22 g/cm³ (298 K).", "Measured on Li2SO4 (α, monoclinic, P21/c): density 2.221 g/cm³ (293 K)."], "ground_state": {"method": "r²SCAN", "program": "dft", "energy_above_hull_meV_per_atom": 35, "magnetic_order": "none"}, "notes_on_the_results": {"notes": ["The remaining notes are on the crystal's structure and ground state.", "The crystal lies 35 meV per atom above another structure of this formula, a measured one (COD 2106816) in space group P2_1/c."]}, "run_times": {"this_property": ["r²SCAN relaxation in a fixed cell for the elastic constants, 7 runs (14 atoms, 144 k-points): from 8 s to 15 s (both of those: 5 steps) on 16 vCPUs, summing to 69 s."]}}